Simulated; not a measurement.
{"formula": "InSe", "space_group": "R3m", "property": "phonon spectrum", "method": {"name": "harmonic phonons by finite displacements in r²SCAN+rVV10", "program": "The DFT code for the forces and phonopy 4.13 for the interpolation, with our own scripts for the force constants and sums", "known_error": "In our tests of r²SCAN on insulators without moments, the highest optical frequency at Γ, without any longitudinal shift, was typically 1.3% from the measured one (91 crystals) and the entropy at 298 K 1.2% (62), with nine in ten within about 6 and 4%, but one soft polar mode was 30% too low."}, "notes": ["The force constants are from frozen waves at 4 distinct wavevectors, on a superlattice that is at least 8 Å across.", "The LO–TO splitting is from Born charges and ε∞ found by perturbation theory with r²SCAN.", "The sums over the modes are given whether or not the crystal survives to each temperature, and leave out anharmonicity and thermal expansion.", "An instability between the calculated wavevectors could be missed, as could a weak one to a uniform strain.", "The Debye temperature is that of a Debye spectrum with the same mean frequency, and can lie far from the usual one, which rests on the sound waves.", "The dispersion's lines are in the reciprocal axes of the conventional cell, and run from Γ up to the wave that doubles the primitive cell. A point with * is interpolated, which is least sure for the lowest branches, and can make a real mode imaginary. At ζ = 0 the longitudinal modes have their shift for that direction. On a superlattice under 10 Å across, a low mode with * can be off by half or more, as one was in our test of HfVGe.", "Wavevectors q are in the reciprocal axes of the conventional cell."], "caution": "Some of these results are doubtful; see the notes after them.", "values": {"has_imaginary_modes": false, "highest_frequency_cm-1": 228, "optical_frequencies_at_gamma_cm-1": [40, 40, 114, 174, 174, 176, 176, 191, 228], "frequencies_at_zone_boundary_cm-1": {"q = (0, 0, 3/2)": [18, 18, 33, 37, 37, 107, 172, 172, 178, 178, 201, 228], "q = (1/2, 0, 1/2)": [47, 47, 62, 64, 93, 132, 177, 179, 189, 190, 195, 228], "q = (0, 1/2, 1)": [50, 50, 59, 63, 96, 130, 175, 181, 190, 192, 194, 228]}, "dispersion_cm-1": {"(ζ, 0, 0)": {"ζ = 0": [0, 0, 0, 40, 40, 114, 174, 174, 176, 191, 212, 228], "ζ = 3/8*": [42, 44, 61, 66, 91, 126, 176, 179, 184, 192, 199, 228], "ζ = 3/4*": [35, 36, 53, 61, 83, 113, 174, 179, 184, 191, 201, 226], "ζ = 9/8*": [24, 29, 42, 43, 58, 108, 173, 178, 180, 187, 200, 227], "ζ = 3/2": [50, 50, 59, 63, 96, 130, 175, 181, 190, 192, 194, 228]}, "(ζ, ζ, 0)": {"ζ = 0": [0, 0, 0, 40, 40, 114, 174, 174, 176, 191, 212, 228], "ζ = 1/6*": [31, 49, 62, 63, 81, 115, 178, 181, 183, 188, 204, 225], "ζ = 1/4*": [39, 44, 72, 76, 96, 121, 182, 184, 188, 188, 194, 225], "ζ = 1/3*": [31, 38, 74, 87, 106, 121, 183, 184, 186, 189, 193, 224], "ζ = 1/2": [50, 50, 59, 63, 96, 130, 175, 181, 190, 192, 194, 228]}, "(0, 0, ζ)": {"ζ = 0": [0, 0, 0, 40, 40, 114, 174, 174, 176, 176, 200, 228], "ζ = 3/8*": [7, 7, 12, 40, 40, 113, 174, 174, 177, 177, 200, 228], "ζ = 3/4*": [12, 12, 22, 39, 39, 111, 173, 173, 177, 177, 200, 228], "ζ = 9/8*": [17, 17, 30, 38, 38, 108, 172, 172, 178, 178, 201, 228], "ζ = 3/2": [18, 18, 33, 37, 37, 107, 172, 172, 178, 178, 201, 228]}}, "density_of_states": {"bin_width_cm-1": 20, "percent_of_modes": [1, 8, 13, 13, 6, 5, 5, 0, 10, 29, 2, 8]}, "mean_frequency_cm-1": 131, "mean_frequency_by_element_cm-1": {"In": 119, "Se": 142}, "debye_temperature_of_the_mean_frequency_K": 250, "widest_gap_cm-1": 40, "branch_groups": [{"branches": 6, "range_cm-1": [0, 132], "kinetic_energy_percent": {"In": 59, "Se": 41}}, {"branches": 5, "range_cm-1": [172, 212], "kinetic_energy_percent": {"Se": 63, "In": 37}}, {"branches": 1, "range_cm-1": [224, 228], "kinetic_energy_percent": {"In": 62, "Se": 38}}], "zero_point_energy_meV_per_atom": 24.3, "vibrational_free_energy_meV_per_atom": {"50 K": 23, "100 K": 16, "200 K": -10, "298 K": -48, "600 K": -208, "1000 K": -479}, "vibrational_entropy_J_per_K_mol_atoms": {"50 K": 7.7, "100 K": 17.7, "200 K": 32.2, "298 K": 41.5, "600 K": 58.6, "1000 K": 71.2}, "isochoric_heat_capacity_J_per_K_mol_atoms": {"50 K": 10.6, "100 K": 18.2, "200 K": 22.8, "298 K": 23.9, "600 K": 24.7, "1000 K": 24.9}, "isochoric_specific_heat_at_298_K_J_per_g_K": 0.247, "mean_on_site_force_constant_N_per_m": {"In": 128, "Se": 112}, "rms_displacement_along_one_axis_at_298_K_Å": {"In": 0.134, "Se": 0.13}, "rms_displacement_along_one_axis_at_0_K_Å": {"In": 0.044, "Se": 0.047}, "rms_displacement_by_axis_at_298_K_Å": {"In": {"c": 0.149, "perpendicular to c": 0.126}, "Se": {"c": 0.15, "perpendicular to c": 0.118}}}, "measured": ["Measured on InSe (hexagonal): Debye temperature 190 K.", "Measured: heat capacity 49.42 J/(mol K), or 24.71 J/(K·mol of atoms) (298.15 K, adiabatic calorimetry).", "Measured: heat capacity 49.42 J/(mol K) (298.15 K, adiabatic calorimetry).", "Measured: highest zone-centre phonon 227 cm⁻¹ (gamma (layered), Raman).", "Measured: highest zone-centre phonon 225 cm⁻¹ (γ (3R), single crystal, A1 nonpolar mode, Raman scattering).", "Measured: standard entropy 81.6 J/(mol K) (rhombohedral, 298 K).", "Measured: standard entropy 82.2 J/(mol K) (298.15 K, adiabatic calorimetry)."], "structure": {"cell": {"a": 4.019, "c": 25.252}, "sites": [["In", "3a", 0, 0, 0], ["In", "3a", 0, 0, 0.1103], ["Se", "3a", 0, 0, 0.2832], ["Se", "3a", 0, 0, 0.4938]], "relaxed_in": "r²SCAN+rVV10", "starting_structure": "a calculated one from the Materials Project"}, "ground_state": {"method": "r²SCAN+rVV10", "program": "dft", "energy_above_hull_meV_per_atom": 0, "magnetic_order": "none"}, "notes_on_the_results": {"notes": ["The optical frequencies at Γ are without the shift of the longitudinal modes, which takes none above the highest.", "The zone's boundary is listed only where a wave doubles the cell. The softest mode there has 61% of its kinetic energy on In and 39% on Se, and moves the atoms mostly perpendicular to c.", "The displacements are rough, since they rest on long waves that slide layers, chains or molecules past one another.", "The remaining notes are on the crystal's structure and ground state.", "At its size, the gap in r²SCAN+rVV10 is typically 20 to 40% too narrow, by our tests, and can be under half the real one."]}, "run_times": {"this_property": ["r²SCAN+rVV10 single point, 9 runs (4 atoms, 400 k-points): 57 s to 1.7 min each on 4 vCPUs, summing to 12 min.", "r²SCAN+rVV10 single point, 20 runs (8 atoms, 200 k-points): 41 to 85 s each on 16 vCPUs, summing to 20 min.", "r²SCAN DFPT permittivity and Born charges with their ground state (4 atoms, 242 k-points, 2,304-point k-mesh for the field's response in a reduced basis): 5.3 min on 16 vCPUs (AMD EPYC).", "phonopy, phonon spectrum and thermal properties from given force constants (4 atoms): 1 s on 4 vCPUs (AMD EPYC).", "phonopy, phonon density of states from given force constants (4 atoms): 1 s on 4 vCPUs (AMD EPYC).", "phonopy, phonon dispersion from given force constants (4 atoms): 1 s on 4 vCPUs (AMD EPYC).", "Together these used 7.5 vCPU-hours."]}}